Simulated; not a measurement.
{"formula": "Ra3Fe3TaSi2O14", "space_group": "P321", "property": "refractive index and optical absorption", "method": {"name": "r²SCAN+U by independent particles, moved to HSE06's gap, without excitons, local fields, phonons or spin–orbit coupling", "program": "dft", "known_error": "We have no test on magnets, and in our tests on 54 other crystals with direct gaps over 1.2 eV, it missed the refractive index measured below the gap by 3% on average."}, "notes": ["In a magnet one shift for all transitions is crude, and those within an ion's own shell, which colour many such crystals, are missing.", "The onsets share the error of HSE06's gap. In our tests on 44 magnetic insulators of 3d metals, HSE06 missed the measured gap, mostly an edge of absorption, by 0.7 eV on average, and was usually too wide.", "Coordinates of k are in the reciprocal axes of the conventional cell.", "The remaining notes are on the crystal's structure and ground state.", "Nearly all the compounds of Ra from which the hull is built are copies of like elements' compounds, so a missing competing phase is likelier than usual.", "In our tests on oxides, the gap in r²SCAN with a U missed measured ones by 0.5 eV on average, and was about as often too wide as too narrow.", "r²SCAN+U can choose the wrong magnetic order, or give one to a crystal that really has none."], "caution": "Some of these results are doubtful; see the notes after them.", "structure": {"cell": {"a": 8.709, "c": 5.3}, "sites": [["Ra", "3e", 0.4324, 0, 0], ["Fe", "3f", 0.7458, 0, 0.5], ["Ta", "1a", 0, 0, 0], ["Si", "2d", "1/3", "2/3", 0.5152], ["O", "2d", "1/3", "2/3", 0.214], ["O", "6g", 0.1077, 0.2131, 0.2214], ["O", "6g", 0.1803, 0.704, 0.6353]], "relaxed_in": "r²SCAN+U (U = 2.5 eV on Fe)", "starting_structure": "a guess, made by putting other elements into another crystal's structure, with its cell estimated from like compounds, by learned potentials and a fit to DFT's volumes"}, "values": {"refractive_index_at_long_wavelengths": 1.87, "electronic_permittivity": 3.51, "refractive_index_at_589_nm": 1.91, "refractive_index_at_589_nm_by_polarisation": {"across c": 1.89, "along c": 1.96}, "birefringence_at_long_wavelengths": 0.056, "birefringence_at_589_nm": 0.065, "abbe_number": 28, "onset_of_direct_absorption_at_1_per_μm_eV": 4.3, "onset_above_band_gap_eV": 0.21, "onset_of_direct_absorption_at_10_per_μm_eV": 4.58, "direct_absorption_at_589_nm_per_μm": 0, "efficiency_of_an_ideal_solar_cell_0.5_μm_thick_by_direct_absorption_percent": 0.0}, "ground_state": {"method": "r²SCAN+U", "program": "dft", "energy_above_hull_meV_per_atom": 0, "magnetic_order": "ferrimagnetic", "kind_of_order_is_decided_in_this_method": false}, "notes_on_the_results": {"notes": ["Every transition is moved up by 1.14 eV, which makes the least direct gap 4.26 eV, as in HSE06. The band gap in HSE06 is 4.09 eV, and without a phonon or the flip of a spin nothing is absorbed between the two.", "The transition across r²SCAN+U's least direct gap, at a point near k = (0.11, 0.06, 0.09), is weak: its Kane energy 2|p|²/m is 0.02 eV, as a mean over polarisations (0.02 across c and 0.01 along c). The first transition at that point whose mean Kane energy is 1 eV or more lies 2.15 eV higher.", "The polarisations' onsets lie close together: their spread, from where one reaches 1 per μm to where all do, is 0.06 eV.", "Up to 11 eV, the mean ε₂, smoothed by 0.1 eV, has peaks of 2.4 at 5.0 eV and 2.6 at 7.3 eV.", "The order of its spins splits polarisations that the given structure makes alike, so the spread of the onsets is unsure, and the birefringence may owe something to that order.", "The remaining notes are on the crystal's structure and ground state.", "The magnetic order is undecided, since most of the net moment is that of Fe spins, alone or in chains or layers, on which the other spins' couplings largely cancel, and no order was obtained that differs only in that these alternate.", "A non-collinear magnetic order, of which none was calculated, is likely to be lower."]}, "run_times": {"this_property": ["HSE06 single point with band energies (23 atoms, 18 k-points, bands at 6 k-points, spin-polarised): 66 s on 32 vCPUs (Intel Xeon).", "r²SCAN+U single point with independent-particle optics, 2 runs (23 atoms, 144 k-points, spin-polarised): 2.9 min (1 k-point for the optics, 73 empty bands) and 18 min (108 empty bands, k·p interpolation between the k-points) on 16 vCPUs (Intel Xeon).", "Together these used 6.2 vCPU-hours."]}}